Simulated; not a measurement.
{"formula": "Y8IrPd2", "space_group": "C2/m", "property": "orbital make-up of the electronic states", "method": {"name": "r²SCAN, with Löwdin's projections of the states", "program": "our DFT code", "known_error": "In our tests on 61 crystals, our DFT code and VASP agreed within 0.05 eV on a centre and 1 point on a share nine times in ten, but another choice of orbitals often changes a share by 10 to 60% of itself, and typically moves a centre by 0.1 eV, or by 0.3 for an early metal's d and 0.7 for a metal's p."}, "notes": ["Our DFT code projects the states on free atoms' orbitals, made orthogonal by Löwdin's method, and our own script averages over energy, so counts and shares are approximate.", "A shell's centre is the mean energy of the middle 80% of its filled states, over all its element's atoms, and its marks are the means around their 10% and 90% points. Its count includes its share of the bonds, so a formally empty shell has one too.", "Energies are from the Fermi level, and states are counted down to −12 eV, or −17 for Y 4d. A shell may have gaps between its marks, so its centre is a mean and needn't be a level. Weight in a distant band can pull a mark far out, and the centre too.", "Densities of states are of both spins, and are converged to about 5%, except beside narrow peaks and in dips. Those at the Fermi level are averaged over about 0.1 eV, so beside a steep edge they take in its tail.", "The rest of the states lies in shells that aren't named, such as most elements' outer s, or in no orbital, as between the atoms. Most metals' empty p shells aren't projected on, so their neighbours' counts and shares take in part of that weight.", "The d shell of Y is wide enough to take in part of the neighbours' states, so its weight in the filled states and at the Fermi level can be too high.", "These states are calculated without spin–orbit coupling, which would split Ir 5d."], "caution": "The crystal's structure or ground state is in some doubt; see the notes after the results.", "values": {"filled_shells": {"Y 4d": {"electrons_per_atom": 2.1, "centre_eV": -1.53, "lower_mark_eV": -3.5, "upper_mark_eV": -0.2}, "Ir 5d": {"electrons_per_atom": 8.0, "centre_eV": -2.72, "lower_mark_eV": -3.1, "upper_mark_eV": -2.1}, "Pd 4d": {"electrons_per_atom": 9.2, "centre_eV": -3.38, "lower_mark_eV": -3.7, "upper_mark_eV": -2.9}}, "states_at_the_fermi_level_per_eV_per_atom": 0.88, "mean_states_per_eV_per_atom_in_ranges_from_the_fermi_level": {"−1.5 to 0 eV": 0.74, "−0.3 to 0 eV": 1.02, "0 to 0.3 eV": 0.81, "0 to 1.5 eV": 1.04}, "shares_at_the_fermi_level_percent": {"Y 4d": 75, "Pd 4d": 4, "Ir 5d": 2, "the rest": 20}, "states_at_the_fermi_level_per_eV_per_atom_of_its_element": {"Y 4d": 0.9, "Ir 5d": 0.19, "Pd 4d": 0.17}}, "structure": {"cell": {"a": 17.363, "b": 5.118, "c": 6.739, "beta": 105.81}, "sites": [["Y", "4i", 0.0892, 0, 0.4365], ["Y", "4i", 0.1648, 0, 0.9734], ["Y", "4i", 0.297, 0, 0.6807], ["Y", "4i", 0.4662, 0, 0.2059], ["Ir", "2a", 0, 0, 0], ["Pd", "4i", 0.3115, 0, 0.2794]], "relaxed_in": "r²SCAN", "starting_structure": "a calculated one from the Alexandria database"}, "ground_state": {"method": "r²SCAN", "program": "our DFT code", "energy_above_hull_meV_per_atom": 54, "magnetic_order": "ferromagnetic"}, "notes_on_the_results": {"notes": ["Within 1.5 eV of the Fermi level the density of states, per eV and atom and averaged over about 0.1 eV, is highest (1.66) at the upper end of that range. Within 1.5 eV of the Fermi level it is lowest (0.38) at −1.40 eV.", "The remaining notes are on the crystal's structure and ground state.", "DFT often gives a metal weak moments that the real one lacks, so this one's may not be real."]}, "run_times": {"this_property": ["Our DFT code, r²SCAN single point with density of states (11 atoms, 294 k-points, 1,960-point k-mesh for the density of states, spin-polarised): 2.7 min on 16 vCPUs (AMD EPYC)."]}}